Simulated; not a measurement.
{"formula": "Ca2CrRuO6", "space_group": "P2_1/c", "property": "Bader charges", "method": {"name": "r²SCAN+U (U = 1 eV on Cr), with Bader's analysis of the density", "program": "our DFT code", "known_error": "In our tests on over 100 crystals, our DFT code's and VASP's mean charges of an element differed by 0.01 e in the median, and by about 0.3 e at most, in perchlorates, where our DFT code's match a calculation with all the electrons."}, "notes": ["A Bader charge is not an oxidation state: in a salt it's usually smaller, and in an alloy it also counts how the atoms share the space.", "Our own script averages the atoms' charges, and gives any maximum of the density on a bond between two like atoms of a non-metal or metalloid to those atoms.", "The remaining notes are on the crystal's structure and ground state.", "r²SCAN+U can choose the wrong magnetic order, or give one to a crystal that really has none."], "caution": "The crystal's structure or ground state is in some doubt; see the notes after the results.", "values": {"mean_charges_e": {"Ca": 1.6, "Cr": 1.92, "Ru": 2.08, "O": -1.2}, "mean_basin_volumes_Å3": {"Ca": 11.1, "Cr": 7.4, "Ru": 9.7, "O": 11.9}}, "structure": {"cell": {"a": 5.335, "b": 5.446, "c": 9.281, "beta": 125.05}, "sites": [["Ca", "4e", 0.2384, 0.0493, 0.7493], ["Cr", "2a", 0, 0, 0], ["Ru", "2d", 0.5, 0, 0.5], ["O", "4e", 0.1632, 0.2055, 0.4578], ["O", "4e", 0.2534, 0.7079, 0.4567], ["O", "4e", 0.3333, 0.0201, 0.2508]], "relaxed_in": "r²SCAN+U (U = 1 eV on Cr)", "starting_structure": "a calculated one from the Alexandria database"}, "ground_state": {"method": "r²SCAN+U", "program": "our DFT code", "energy_above_hull_meV_per_atom": 0, "magnetic_order": "ferrimagnetic"}, "notes_on_the_results": {"notes": ["The remaining notes are on the crystal's structure and ground state.", "The crystal has moments on Ru, which has no U, and in our tests on such compounds the gap in r²SCAN+U was typically a third of HSE06's.", "The ground state leaves out spin–orbit coupling, which is strong on Ru, and can change or remove the moments, and with them the order and any gap."]}, "run_times": {"this_property": ["Our DFT code, r²SCAN+U single point with Bader charges (20 atoms, 200 k-points, spin-polarised): 35 s on 16 vCPUs (AMD EPYC)."]}}